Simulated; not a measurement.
{"formula": "CaAu3Ga2", "space_group": "P6_3/mmc", "property": "orbital make-up of the electronic states", "method": {"name": "r²SCAN, with Löwdin's projections of the states", "program": "our DFT code", "known_error": "In our tests on 61 crystals, our DFT code and VASP agreed within 0.05 eV on a centre and 1 point on a share nine times in ten, but another choice of orbitals often changes a share by 10 to 60% of itself, and typically moves a centre by 0.1 eV, or by 0.3 for an early metal's d and 0.7 for a metal's p."}, "notes": ["Our DFT code projects the states on free atoms' orbitals, made orthogonal by Löwdin's method, and our own script averages over energy, so counts and shares are approximate.", "A shell's centre is the mean energy of the middle 80% of its filled states, over all its element's atoms, and its marks are the means around their 10% and 90% points. Its count includes its share of the bonds, so a formally empty shell has one too.", "Energies are from the Fermi level, and states are counted down to −12 eV, or −17 for Ga 4s and Ga 4p. A shell may have gaps between its marks, so its centre is a mean and needn't be a level. Weight in a distant band can pull a mark far out, and the centre too.", "Densities of states are of both spins, and are converged to about 5%, except beside narrow peaks and in dips. Those at the Fermi level are averaged over about 0.1 eV, so beside a steep edge they take in its tail.", "The rest of the states lies in shells that aren't named, such as most elements' outer s, or in no orbital, as between the atoms. Most metals' empty p shells aren't projected on, so their neighbours' counts and shares take in part of that weight.", "The empty d shell of Ca is projected on for the shares, and not for the counts.", "The d shell of Ca is wide enough to take in part of the neighbours' states, so its weight at the Fermi level can be too high.", "These states are calculated without spin–orbit coupling, which would split Au 5d."], "values": {"filled_shells": {"Au 5d": {"electrons_per_atom": 9.6, "centre_eV": -5.08, "lower_mark_eV": -6.5, "upper_mark_eV": -3.6}, "Ga 4s": {"electrons_per_atom": 1.5, "centre_eV": -6.48, "lower_mark_eV": -9.4, "upper_mark_eV": -1.3}, "Ga 4p": {"electrons_per_atom": 2.5, "centre_eV": -3.57, "lower_mark_eV": -7.3, "upper_mark_eV": -0.6}}, "states_at_the_fermi_level_per_eV_per_atom": 0.28, "mean_states_per_eV_per_atom_in_ranges_from_the_fermi_level": {"−1.5 to 0 eV": 0.32, "−0.3 to 0 eV": 0.27, "0 to 0.3 eV": 0.33, "0 to 1.5 eV": 0.35}, "shares_at_the_fermi_level_percent": {"Ga 4p": 44, "Ca 3d": 16, "Au 5d": 14, "Ga 4s": 8, "the rest": 18}, "states_at_the_fermi_level_per_eV_per_atom_of_its_element": {"Ca 3d": 0.28, "Au 5d": 0.08, "Ga 4s": 0.07, "Ga 4p": 0.37}}, "structure": {"cell": {"a": 4.488, "c": 13.338}, "sites": [["Ca", "2b", 0, 0, 0.25], ["Au", "2a", 0, 0, 0], ["Au", "4f", "1/3", "2/3", 0.1117], ["Ga", "4f", "1/3", "2/3", 0.6011]], "relaxed_in": "r²SCAN", "starting_structure": "a calculated one from the Alexandria database"}, "ground_state": {"method": "r²SCAN", "program": "our DFT code", "energy_above_hull_meV_per_atom": 52, "magnetic_order": "none"}, "notes_on_the_results": {"notes": ["Within 1.5 eV of the Fermi level the density of states, per eV and atom and averaged over about 0.1 eV, is highest (0.40) at +0.65 eV. Within 1.5 eV of the Fermi level it is lowest (0.27) at −0.20 eV."]}, "run_times": {"this_property": ["Our DFT code, r²SCAN single point with density of states, 2 runs (12 atoms, 243 k-points, 1,445-point k-mesh for the density of states): 22 to 28 s each on 16 vCPUs (Intel Xeon).", "Of these, the runs added for the analysis of the shells (methods run: r²SCAN) used 5.9 vCPU-minutes.", "Of these, the runs added for the analysis of the Fermi level (methods run: r²SCAN) used 7.5 vCPU-minutes.", "A calculation may also rest on runs that weren't added for it."]}}